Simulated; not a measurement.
{"formula": "Ag4TiS4", "space_group": "I-42m", "property": "refractive index and optical absorption", "method": {"name": "r²SCAN by independent particles, moved to HSE06's gap, without excitons, local fields, phonons or spin–orbit coupling", "program": "dft", "known_error": "In our tests on 54 crystals with direct gaps over 1.2 eV, it missed the refractive index measured below the gap by 3% on average, while Abbe numbers were about a quarter too high, and absorption near the edge was often only half the measured."}, "notes": ["The onsets share the error of HSE06's gap. In our tests on nine compounds of Cu with an early transition metal, HSE06 was usually too wide, by 0.3 eV on average, and in two such oxides of Ag it was within 0.25.", "Coordinates of k are in the reciprocal axes of the conventional cell.", "The remaining notes are on the crystal's structure and ground state.", "r²SCAN puts Cu's and Ag's filled d levels too high, so such a compound's gap is typically 0.6 to 1.1 eV too narrow, and can close."], "structure": {"cell": {"a": 6.045, "c": 10.713}, "sites": [["Ag", "4c", 0, 0.5, 0], ["Ag", "4e", 0, 0, 0.2984], ["Ti", "2a", 0, 0, 0], ["S", "8i", 0.2179, 0.2179, 0.1268]], "relaxed_in": "r²SCAN", "starting_structure": "a calculated one, made by putting other elements into a structure from the Materials Project or the Crystallography Open Database and relaxing it with the learned potential PET-OMat"}, "values": {"refractive_index_at_long_wavelengths": 2.61, "electronic_permittivity": 6.8, "refractive_index_at_589_nm": 2.88, "refractive_index_at_589_nm_by_polarisation": {"across c": 2.91, "along c": 2.83}, "birefringence_at_long_wavelengths": 0.074, "birefringence_at_589_nm": 0.071, "abbe_number": null, "onset_of_direct_absorption_at_1_per_μm_eV": 2.72, "onset_above_band_gap_eV": 0.56, "onset_of_direct_absorption_at_10_per_μm_eV": 2.9, "direct_absorption_at_589_nm_per_μm": 0, "efficiency_of_an_ideal_solar_cell_0.5_μm_thick_by_direct_absorption_percent": 6.8}, "ground_state": {"method": "r²SCAN", "program": "dft", "energy_above_hull_meV_per_atom": 7, "magnetic_order": "none"}, "notes_on_the_results": {"notes": ["Every transition is moved up by 0.80 eV, which makes the least direct gap 2.57 eV, as in HSE06. The band gap in HSE06 is 2.16 eV, and without phonons nothing is absorbed between the two.", "The transition across r²SCAN's least direct gap, at the zone-boundary point k = (0.5, 0.5, 0), is forbidden or nearly so: its Kane energy 2|p|²/m is under 0.01 eV. The first transition at that point whose mean Kane energy is 1 eV or more lies 2.12 eV higher.", "The polarisations' onsets lie close together: their spread, from where one reaches 1 per μm to where all do, is 0.07 eV.", "Up to 10 eV, the mean ε₂, smoothed, has peaks of 9.6 at 4.1 eV and 5.9 at 8.0 eV.", "The mean index rises by 0.3284 from 656 to 486 nm, for an Abbe number of 5.7, which doesn't count, since the crystal absorbs at or near those wavelengths.", "Sunlight (AM1.5G) offers 11.3 mA/cm² above the band gap of 2.16 eV, of which a film 500 nm thick on a mirror, with no reflection at its front, absorbs 4.0 by direct transitions. With only the radiative loss of a perfect absorber with that gap, a film's efficiency would be 6.8%. With so indirect a gap a real film also absorbs with a phonon's help, as silicon does, and could be far more efficient."]}, "run_times": {"this_property": ["HSE06 single point with band energies (9 atoms, 75 k-points, bands at 6 k-points): 43 s on 16 vCPUs (AMD EPYC).", "r²SCAN single point with independent-particle optics, 2 runs (9 atoms, 5×5×5 k-mesh): 14 s (1 k-point for the optics, 21 empty bands) and 1.7 min (43 empty bands) on 4 vCPUs (AMD EPYC).", "Together these used 19 vCPU-minutes."]}}